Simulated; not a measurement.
{"formula": "VB2", "space_group": "P6/mmm", "property": "the elastic constants, and the bulk, shear and Young's moduli", "method": {"name": "small strains, starting from the crystal as relaxed in optB88-vdW", "program": "VASP 6.6.1", "run_in": "optB88-vdW", "as_run": ["VASP strained the relaxed crystal, in optB88-vdW."], "in_general": "The cell is strained slightly along each independent direction, its atoms are relaxed, and the elastic constants are read from the stresses, in the ground state's own method and magnetic order. The moduli are Hill's means for a dense polycrystal at 0 K. They say how a perfect crystal gives at first, and nothing of when it yields or breaks. Our DFT code, VASP or ABINIT gives the forces and stresses, and our own scripts fit the constants to them. Outside our DFT code they also relax the atoms, and they correct VASP's stress for its cutoff."}, "notes": ["VASP strained the relaxed crystal, in optB88-vdW."], "values": {"bulk_modulus_in_GPa": 280, "shear_modulus_in_GPa": 233, "Young's_modulus_in_GPa": 548}, "structure": {"cell": {"a": 2.992, "c": 3.046}, "sites": [["V", "1a", 0, 0, 0], ["B", "2d", "1/3", "2/3", 0.5]], "relaxed_in": "optB88-vdW", "starting_structure": "a measured one from the Crystallography Open Database"}, "notes_on_the_results": {"notes": ["Elastic constants in GPa (atoms relaxed under strains of about 2%, x along a and y in the plane of a and b): C₁₁ = 669, C₁₂ = 120, C₁₃ = 125, C₃₃ = 472, C₄₄ = 213.", "A polycrystal, by Hill's mean: bulk modulus 280 GPa, shear modulus 233 GPa, Young's modulus 548 GPa, Poisson's ratio 0.17."]}, "run_times": {"this_calculation": ["The learned potential PET-OMat, finite-difference Hessian to precondition DFT's relaxation, 4 runs (3 atoms): 1 to 12 s each on 4 vCPUs (AMD EPYC), summing to 25 s.", "VASP, optB88-vdW relaxation in a fixed cell for the elastic constants, 4 runs (3 atoms, 15,000 k-points): from 48 s (1 step) to 5.7 min (2 steps) on 16 vCPUs, summing to 12 min.", "Together these used 3.2 vCPU-hours."]}}